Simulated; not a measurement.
{"formula": "SrLa2Co", "space_group": "P-3m1", "property": "a calculation that gave no result", "of": {"calculation": "the spins' linear response", "settings": {"transition": "Curie", "functional": "r2SCAN"}}, "method": {"name": "the spins' linear response, for the crystal as relaxed in r²SCAN", "program": "dft"}, "notes": ["The remaining notes are on the crystal's structure and ground state.", "r²SCAN puts the magnetic metals Cr, Fe and Co too low in energy beside many of their compounds, so one that has been made can seem unstable, most of all where that element is among its competing phases."], "caution": "The crystal's structure or ground state is in some doubt; see the notes after the results.", "structure": {"cell": {"a": 4.128, "c": 9.919}, "sites": [["Sr", "1a", 0, 0, 0], ["La", "2d", "1/3", "2/3", 0.3559], ["Co", "1b", 0, 0, 0.5]], "relaxed_in": "r²SCAN", "starting_structure": "a calculated one from the Alexandria database"}, "ground_state": {"method": "r²SCAN", "program": "dft", "energy_above_hull_meV_per_atom": 85, "magnetic_order": "ferromagnetic", "kind_of_order_is_decided_in_this_method": false}, "notes_on_the_results": {"notes": ["The calculation in r²SCAN gave no ordering temperature. The response couldn't be completed, as happens where a moment dies on the finer mesh or the state is unstable, so there are no values.", "The remaining notes are on the crystal's structure and ground state.", "The magnetic order is undecided, since a rougher run with opposed spins, which are slight within the atomic spheres, ended near or below parallel spins and wasn't followed up. DFT often gives a metal weak moments that the real one lacks, so this one's may not be real."]}, "run_times": {"this_calculation": ["r²SCAN single point (4 atoms, 144 k-points, spin-polarised, light settings): 11 s on 4 vCPUs (Intel Xeon).", "r²SCAN single point with exchange couplings, stopped by an error (4 atoms, 576 k-points, spin-polarised): 21 s on 16 vCPUs (AMD EPYC).", "Together these used 6.3 vCPU-minutes."]}}